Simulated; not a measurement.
{"formula": "RuSeS", "space_group": "Pmn2_1", "property": "large polarons", "method": {"name": "r²SCAN, by Fröhlich's model and Feynman's solution of it, from the band masses, the Born charges and the vibrations at Γ", "program": "dft", "known_error": "In our tests on six simple semiconductors and halides, the electrons' coupling lay within 20% of the value that follows from measurements in five (listed by Devreese, arXiv:cond-mat/0004497) and was half of it in CuCl (whose measured phonon we took from memory), and holes, edges of d or f bands and compounds of Pb, Bi or Po weren't tested."}, "notes": ["Spin–orbit coupling is left out. Where an edge is made of the levels of Se, other than s levels, it can change that carrier's mass severalfold, and the other values change with the mass.", "Masses are in electron masses, at the polar phonons' energy from each band edge, and α is the Fröhlich coupling. The model leaves out short-range forces, which can trap a carrier whatever its α.", "Here k is in the reciprocal vectors of the cell that is given."], "caution": "Some of these results are doubtful; see the notes after them.", "values": {"electron_frohlich_coupling": 0.198, "electron_polaron_binding_meV": 7.7, "electron_polaron_mass_m_e": 0.62, "hole_frohlich_coupling": 0.226, "hole_polaron_binding_meV": 8.8, "hole_polaron_mass_m_e": 0.92, "mean_longitudinal_polar_phonon_meV": 39}, "structure": {"cell": {"a": 3.67, "b": 4.741, "c": 5.819}, "sites": [["Ru", "2a", 0, 0.2365, 0], ["Se", "2a", 0, 0.4542, 0.3801], ["S", "2a", 0, 0.0464, 0.6253]], "relaxed_in": "r²SCAN", "starting_structure": "a calculated one from the Alexandria database"}, "ground_state": {"method": "r²SCAN", "program": "dft", "energy_above_hull_meV_per_atom": 44, "magnetic_order": "none"}, "notes_on_the_results": {"notes": ["ε∞ is 16.01 and ε₀ is 19.9, and 1/ε∞ − 1/ε₀, as a mean over directions, is 0.0121. The longitudinal polar modes that screen most lie between 27 and 46 meV.", "Electrons, at Γ: the conductivity mass is 0.59, and α uses ⟨√m⟩² = 0.71. Summed over the polar modes, α is 0.20, and with a mean phonon of 39 meV the length √(ħ/2mω) is 11.7 Å. The polaron is bound by 7.7 meV, and its mass is 0.62. With the band's anisotropy, the coupling is taken to add to the polaron's mass as α = 0.25 would in a round band. By direction and band, the masses run from about 0.36 to 3.6 or more, so one mass stands for them only roughly.", "Holes, at a point near k = (0, 0.43, 0): the conductivity mass is 0.88, and α uses ⟨√m⟩² = 1.1. Summed over the polar modes, α is 0.23, and with a mean phonon of 39 meV the length √(ħ/2mω) is 9.5 Å. The polaron is bound by 8.8 meV, and its mass is 0.92. With the band's anisotropy, the coupling is taken to add to the polaron's mass as α = 0.31 would in a round band. By direction and band, the masses run from about 0.41 to 4.1 or more, so one mass stands for them only roughly.", "With so narrow a calculated gap, ε∞ and a light band's mass can be far off, and the polarons' values with them.", "The remaining notes are on the crystal's structure and ground state.", "Another structure of this formula, one from the Materials Project in space group P2_13, lies 25 meV per atom below the crystal.", "At its size, the gap in r²SCAN is typically 20 to 40% too narrow, by our tests, and can be under half the real one."]}, "run_times": {"this_property": ["r²SCAN DFPT Γ-point phonons, permittivity and Born charges with their ground state (6 atoms, 224 k-points, further k-points of its own for the field's response): 46 s on 16 vCPUs (Intel Xeon).", "r²SCAN single point with band energies, 5 runs (6 atoms, 224 k-points): from 9 s (bands at 1 k-point) to 14 s (bands at 15 k-points) on 4 vCPUs (Intel Xeon), summing to 60 s.", "Together these used 16 vCPU-minutes."]}}